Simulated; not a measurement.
{"formula": "Rb2MgCrF6", "space_group": "I4/mmm", "property": "refractive index and optical absorption", "method": {"name": "r²SCAN+U by independent particles, moved to HSE06's gap, without excitons, local fields, phonons or spin–orbit coupling", "program": "dft", "known_error": "We have no test on magnets, and in our tests on 54 other crystals with direct gaps over 1.2 eV, it missed the refractive index measured below the gap by 3% on average."}, "notes": ["Those differ slightly, which adds to the error of any difference between the runs, and can by itself fail a check.", "In a magnet one shift for all transitions is crude, and those within an ion's own shell, which colour many such crystals, are missing.", "The onsets share the error of HSE06's gap. In our tests on 44 magnetic insulators of 3d metals, HSE06 missed the measured gap, mostly an edge of absorption, by 0.7 eV on average, and was usually too wide.", "Coordinates of k are in the reciprocal axes of the conventional cell.", "The remaining notes are on the crystal's structure and ground state.", "In our tests on five chlorides and bromides, the gap in r²SCAN with a U was up to 1.5 eV too narrow. We have tested no fluoride, whose gap may be several eV too narrow.", "r²SCAN+U can choose the wrong magnetic order, or give one to a crystal that really has none."], "caution": "The crystal's structure or ground state is in some doubt; see the notes after the results.", "values": {"refractive_index_at_long_wavelengths": 1.47, "electronic_permittivity": 2.16, "refractive_index_at_589_nm": 1.48, "refractive_index_at_589_nm_by_polarisation": {"across c": 1.48, "along c": 1.47}, "birefringence_at_long_wavelengths": 0.005, "birefringence_at_589_nm": 0.004, "abbe_number": 100, "onset_of_direct_absorption_at_1_per_μm_eV": 4.52, "onset_above_band_gap_eV": 0.07, "onset_of_direct_absorption_at_10_per_μm_eV": 9.02, "direct_absorption_at_589_nm_per_μm": 0, "efficiency_of_an_ideal_solar_cell_0.5_μm_thick_by_direct_absorption_percent": 0.0}, "structure": {"cell": {"a": 5.7, "c": 8.839}, "sites": [["Rb", "4d", 0, 0.5, 0.25], ["Mg", "2a", 0, 0, 0], ["Cr", "2b", 0, 0, 0.5], ["F", "4e", 0, 0, 0.2219], ["F", "8h", 0.2519, 0.2519, 0]], "relaxed_in": "r²SCAN+U (U = 1 eV on Cr)", "starting_structure": "a calculated one from the Alexandria database"}, "ground_state": {"method": "r²SCAN+U", "program": "dft", "energy_above_hull_meV_per_atom": 24, "magnetic_order": "ferromagnetic", "kind_of_order_is_decided_in_this_method": false}, "notes_on_the_results": {"notes": ["Every transition is moved up by 2.02 eV, which makes the least direct gap 4.47 eV, as in HSE06. The band gap in HSE06 is 4.44 eV, and without phonons nothing is absorbed between the two.", "The transition across r²SCAN+U's least direct gap, at the zone-boundary point k = (0.5, 0.5, 0.5), is weak: its Kane energy 2|p|²/m is 0.04 eV, as a mean over polarisations (0.00 across c and 0.11 along c). No transition at that point up to 3.0 eV higher has a mean Kane energy of 1 eV.", "Some polarisation reaches 1 per μm at 4.47 eV, and at 4.67 eV all of them do, a spread of 0.20 eV. By axis, it is first reached at 4.67 eV across c and 4.47 eV along c. In between, the strongest absorption falls back to 1.6 per μm, at 4.67 eV.", "The remaining notes are on the crystal's structure and ground state.", "The lowest calculated mixture of competing phases rests on the fitted energy of Cr, with which that metal's compounds are usually off by 0.1 eV for each of its atoms, and seldom by over 0.3. Alloys and other metal-rich compounds of Cr are left out in r²SCAN+U, and one of them might lower the mixture.", "The magnetic order is undecided, since the lowest states are too close to rank with confidence.", "The search for the ground state also went on from the structure and moments of another calculation of this crystal, which had ended lower than its usual starts, and whose times aren't counted here. That calculation began from its own structure, in space group I4/mmm, which may have been a measured one."]}, "run_times": {"this_property": ["HSE06 single point with band energies (10 atoms, 75 k-points, bands at 5 k-points, spin-polarised): 1.9 min on 16 vCPUs (Intel Xeon).", "PBEsol+U single point (10 atoms, 16 k-points, spin-polarised): 14 s on 4 vCPUs (Intel Xeon).", "PBEsol+U single point (10 atoms, 16 k-points, spin-polarised): 5 s on 16 vCPUs (Intel Xeon).", "PBEsol+U search for the lowest filling of the orbitals (10 atoms, 16 k-points, spin-polarised, light settings): 12 s on 4 vCPUs (Intel Xeon).", "HSE06 single point with band energies (10 atoms, 75 k-points, bands at 5 k-points, spin-polarised): 1.7 min on 16 vCPUs (Intel Xeon).", "r²SCAN+U single point with independent-particle optics, 2 runs (10 atoms, 7×7×7 k-mesh, spin-polarised): 15 s (1 k-point for the optics, 20 empty bands) and 1.9 min (37 empty bands, k·p interpolation between the k-points) on 16 vCPUs (Intel Xeon).", "Together these used 94 vCPU-minutes."]}}